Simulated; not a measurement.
{"title": "Selective deposition: TiI₄ [titanium tetraiodide] on a layer of the inhibitor SiMe₃(NMe₂) [(dimethylamino)trimethylsilane] on methylated amorphous SiO₂ (a model of SiOCH), with 2.8 Si–CH₃ and 1.4 OH per nm²", "layer": {"each_molecule_binds_by": "SiMe₃(NMe₂) + H* → SiC₃H₉* + C₂H₇N", "molecules_in_the_full_cell": 1, "molecules_per_nm2": 0.7, "note": "The layer is taken as given here, whether or not it would form and last at a process's temperature."}, "notation": "A star marks what is bound to the surface, and an inhibitor's group is written as its formula in square brackets.", "series": [{"series": "Selective deposition: TiI₄ [titanium tetraiodide] on a layer of SiMe₃(NMe₂) [(dimethylamino)trimethylsilane] on each surface", "what_changes": "the surface"}, {"series": "Selective deposition: each precursor on a layer of SiMe₃(NMe₂) [(dimethylamino)trimethylsilane] on methylated amorphous SiO₂ (a model of SiOCH), with 2.8 Si–CH₃ and 1.4 OH per nm²", "what_changes": "the precursor"}, {"series": "Selective deposition: TiI₄ [titanium tetraiodide] on a layer of each inhibitor on methylated amorphous SiO₂ (a model of SiOCH), with 2.8 Si–CH₃ and 1.4 OH per nm²", "what_changes": "the inhibitor"}], "method": {"slab": "The slab was cut from a glass that the learned potential PET-MAD-S 1.6 quenched from the melt, and that r²SCAN+rVV10 relaxed to zero stress. Its lower part is held, and the cut bonds there are capped with H or OH. That potential chose which silanols to condense, and CH₃ then took the place of four of the six OH that were left. One OH lies in the open, and the other is sheltered, on a Si that also bears a CH₃. r²SCAN+rVV10 relaxed that, and found none of a learned potential's annealed forms lower. Learned potentials proposed the layer's packing. For this record DFT relaxed all but the 34 held atoms of the slab's 121 (Si₃₀C₇H₂₈O₅₆), in a periodic cell of 12.05 by 12.04 Å at 91° (1.45 nm²) that is 27.5 Å high.", "dft": "Plane-wave PAW DFT, with a cutoff of 540 eV (around which the plane waves fade out), the Γ point alone, Gaussian smearing of 0.01 eV and a dipole correction. Each gas is one molecule in a box, at the same cutoff. Structures were converged on r²SCAN+rVV10's own forces, to 0.05 eV/Å, or at worst 0.1, unless a doubt says otherwise, by our optimiser, in which a learned potential only chooses the next point. Each energy is then a single point with a search for lower electronic states, magnetic ones included. The values in HSE06-D3(BJ), optB88-vdW, rev-vdW-DF2 and ωB97M-V are such single points on r²SCAN+rVV10's structures, and not those methods' own minima or saddles.", "search": "The structures were proposed by the potential PET-MAD (PET-MAD-S 1.6, learned from r²SCAN without spin), with D3(BJ) added. For binding, the whole precursor was dropped on the layer from up to 32 starts, and the lowest were briefly annealed with the layer. A reaction's own start counts as bound too, unless the potential's way in to it has a hump that would hinder it. A lower start behind such a hump is noted, or listed as a reaction if it binds by over 1.8 eV. Each search's energies count from the lowest, in DFT, of a few forms of the layer alone, among them any lower one that it had itself made. These reactions were searched, unless a note says otherwise: the sort that is fastest on the clean face and up to two others, at the roomiest places that the layer leaves, and the likeliest of a few sorts of attack on the inhibitor. For each, the precursor was lowered into the layer from up to 32 starts, held with its bonds half made, and annealed. The lowest structures were climbed to saddles, or scanned along those bonds. Where the top was low, the precursor was also drawn back out by stages, to look for a higher point on its way in. DFT then converged the best path's top and its products, but didn't follow the path between them. A saddle has a negative curvature in DFT along the reacting bonds, and may have soft unstable motions besides. Where none was reached, the top is a structure that springs held, without the springs' energy, which can lie above or below the true saddle. Where the way in has a top too, the values are for the one whose free energy at 500 K is estimated to be higher, and each rate takes whichever is higher by its own method and temperature. A second learned potential also annealed some of the best structures, and its structure is used where DFT found that clearly lower. A lower pose or path, or another reaction altogether, may exist.", "states": "All of these are r²SCAN+rVV10's, unless a key names another method. An atom's number is its place in the cell, and a bonded neighbour is any atom within about 1.3 times the sum of the covalent radii, which at a saddle can be a mere contact. Energies count from the surface before the step, with any arriving gas far away. A slab's gap and edges are those of the whole thin slab at its k-points, surface states and underside included, so they aren't the material's own. The dipole is the whole cell's, and is positive where its positive end is on top. The room above a site is the mean distance to the inhibitors' nearest heavy atom from points 1.5, 3 and 4.5 Å above it, each counted up to 6 Å. Positions are those of the precursor and the atoms that hold it, with the vacuum along +z.", "rates": "Rates are by transition-state theory, from each named method's energies on r²SCAN+rVV10's structures, with a value for each temperature. The spread is the range of the methods' logarithms. rev-vdW-DF2 and optB88-vdW are close kin, so their agreement shows little. Gases are ideal, with their translation, rigid rotation, symmetry number and spin. Calculated vibrations are r²SCAN+rVV10's harmonic ones, of the whole molecule and of the surface's light atoms that it engages. A small imaginary one counts as real, and any under 50 cm⁻¹ is raised to that. Vibrations from the clean face are r²SCAN+rVV10's harmonic ones for the same sort of state without the inhibitor, so they leave out any entropy that crowding takes. Estimated vibrations come from a rule of ours, which turns a gas's rigid motions into soft vibrations and is fitted to calculated ones, so their prefactors are only typical ones. On 919 calculated states, most of them outside that fit, it misses the free energy's thermal part by 12% on average (about 13-fold in a rate at 280 °C), and by far more with bulky ligands, so it's shifted to match a like calculated state where there is one. Every site is taken to cover 0.2 nm², to match the calculated one, to ignore its neighbours and to trap each molecule that strikes it while it's empty. Desorption follows from that by detailed balance. “At once” marks a constant over kT/h, about 10¹³ s⁻¹, where this theory fails and no spread is given. A reaction's rate is how fast an unreacted site is converted for good, if that were its only reaction. A product can fall back until its by-product leaves, or until a further step uses it up, which is assumed to take a second. Only the time that a site spends unreacted is counted, so a rate can exceed that step's. The rate includes the wait for a molecule, so it can't exceed the collisions, and methods that all reach that limit may still differ on the barrier. Tunnelling, other conformers and a weakly bound molecule's free gliding are left out, so the spread isn't the whole error. These are single steps on an ideal face, and not rates of growth."}, "known_errors": ["This method's transition states missed our check against measurements: r²SCAN+rVV10 put 18 of 19, mostly of small molecules on silicon and metals, lower against the gas than experiments do, and was off by 0.38 eV on average (76% of their mean size, or 3.7 decades in a rate at 250 °C), and rev-vdW-DF2 by 0.30 eV (59%). A second check judged r²SCAN+rVV10's mean errors by pass marks that we fixed beforehand. Its measurements are mostly of small molecules, and its desorptions mostly of weakly bound ones, near 200 K. The 55 free-energy barriers to desorption from metals were 22% off, mostly too high, which passes, but is no better than guessing one value for all (rev-vdW-DF2 was 30% off, mostly too low, and misses). Without Au and Ag r²SCAN+rVV10's error is 32%, which would miss. The 31 on bare oxides and graphite were 18% off, which passes (rev-vdW-DF2 was 29% off, and misses). The 20 prefactors of desorption were 1.5 decades off, mostly too high, which only just passes, but is no better than guessing one value for all. The 16 free-energy barriers to a first reaction on metals were 26% off, mostly too low, which misses (rev-vdW-DF2 was 26% off, mostly too low, and misses). The 14 free-energy barriers to a layer's decomposition on metals were 51% off, mostly too high, which misses, and is no better than guessing one value for all (rev-vdW-DF2 was 50% off, and misses). The worst was four times too high, in a perfect layer that left its fragments no free site, and 3 more layers gave no value. The 10 chances that a precursor reacts at a collision were 4.2 decades off, too high in 8, which misses, and is no better than guessing one value for all (rev-vdW-DF2 was 4.0 decades off, too high in 8, and misses). About half of those references are our estimates from the dose that saturates a face, whereas the calculation is for its best site. The 12 chances that H₂ or CH₄ reacts at a collision with a metal were 1.6 decades off, too high in 12, which passes (rev-vdW-DF2 was 1.0 decades off, too high in 10, and passes). The 43 full layers' densities were 27% off, which misses. On metals the outcome was right for 42 of 43 molecules that react on heating, and 18 of 27 that leave whole, which misses. Another 5 of its slowest cases hadn't ended. No rate was checked for a precursor of Mo, Ru or Hf, on a native oxide, or for any precursor on a layer.", "The layer is one packing in a small periodic cell, on an ideal slab, and a missing molecule repeats in every cell. A real layer has a range of gaps, and boundaries and dirt, and can spread aside to make room. A co-reactant can also change it, as by hydrolysing a silane's remaining ligands. So these numbers don't say whether a real film grows. No barrier in a layer has been checked against a measurement.", "Forty cases on layers were searched again, from another seed and with twice the effort. In r²SCAN+rVV10, 76 bound states moved by 0.06 eV on average (5% of the binding), and three were lower by 0.2 to 0.9 eV. 126 reactions' tops moved by 0.15 eV (13% of their mean distance from the gas's level): 12 were lower by 0.2 to 1.3 eV, and 14 higher by 0.2 to 1.0. So the fastest rate at 250 °C moved over a hundredfold on 17 of 75 faces. Both searches share their potentials and their rules for sites, and can miss the same path.", "Outside the rates, energies are electronic ones, extrapolated to no smearing, with no zero-point, thermal or entropy terms and no spin–orbit coupling. They hold for this slab and coverage, and the slab's size wasn't varied for this case.", "These are calculated steps on ideal slabs, and no forecast of whether or where a film grows, even where the methods agree. A rule that we built on such steps called 22 of 50 published cases of selective deposition rightly (44%), where always saying “no selectivity” gets 25.", "The SiOCH slab may not be in its lowest form. "], "doubts": ["This is one patch of 1.5 nm² of one glass, whose sites differ from each other and from other patches'. It has strained small rings, and hollows about 5 Å deep. Its methyls are all on top, where a real low-k film also has them inside, and often pores."], "on_the_full_layer": {"the_layer_alone": {"room_above_the_roomiest_site_Å": 6.0, "gap_eV": {"r²SCAN+rVV10": 5.81, "HSE06-D3(BJ)": 6.68}, "band_edges_from_the_vacuum_eV": {"r²SCAN+rVV10": {"highest_filled": -7.05, "lowest_empty": -1.24}, "HSE06-D3(BJ)": {"highest_filled": -7.72, "lowest_empty": -1.04}}, "dipole_e_Å": 0.0}, "binding": {"value": {"quantity": "adsorption energy of the whole precursor, which is negative where it binds", "eV": {"r²SCAN+rVV10": -0.6, "HSE06-D3(BJ)": -0.96, "optB88-vdW": -0.83, "rev-vdW-DF2": -0.56, "ωB97M-V": -0.72}, "agreement": "The slab's 5 methods with dispersion agree on the sign, and span 0.40 eV, or 67% of r²SCAN+rVV10's value."}, "held_by": "no bond or hydrogen bond, going by distances", "shortest_distances_Å": {"its I to the face's Si": 3.98}, "height_of_its_Ti_above_the_undisturbed_layer's_highest_heavy_atom_Å": -0.3, "bader_charge_of_the_bound_molecule_e": 0.06}, "reactions": [{"sort": "exchange of its I with the face's O–H", "equation": "O–H* + TiI₄ → O–TiI₃* + HI", "outcome": "DFT converged a saddle, which in the learned potential leads from the whole precursor to the products. On the way in between the inhibitors, the potential found no hump that lay above both its own top of the reaction and a level 1.1 eV under the gas.", "values": [{"quantity": "energy of the saddle, from the layer and the gas apart", "eV": {"r²SCAN+rVV10": 0.5, "HSE06-D3(BJ)": 0.2, "optB88-vdW": 0.27, "rev-vdW-DF2": 0.56, "ωB97M-V": 0.45}, "agreement": "The slab's 5 methods with dispersion agree on the sign, and span 0.36 eV, or 72% of r²SCAN+rVV10's value."}, {"quantity": "barrier, from the bound precursor to the saddle", "eV": {"r²SCAN+rVV10": 1.1, "HSE06-D3(BJ)": 1.15, "optB88-vdW": 1.09, "rev-vdW-DF2": 1.11, "ωB97M-V": 1.17}, "agreement": "The slab's 5 methods with dispersion span 0.08 eV, or 7% of r²SCAN+rVV10's value."}, {"quantity": "that top less the same reaction's on the clean face, each from its own reactants apart, in its own cell and at its own best site, which needn't be the same one", "eV": {"r²SCAN+rVV10": 0.6, "HSE06-D3(BJ)": 0.58, "optB88-vdW": 0.54, "rev-vdW-DF2": 0.59, "ωB97M-V": 0.53}, "agreement": "The slab's 5 methods with dispersion agree on the sign, and span 0.07 eV, or 12% of r²SCAN+rVV10's value."}, {"quantity": "reaction energy with all the products on the surface, from the layer and the gas apart", "eV": {"r²SCAN+rVV10": 0.01, "HSE06-D3(BJ)": -0.39, "optB88-vdW": -0.28, "rev-vdW-DF2": 0.07, "ωB97M-V": -0.35}, "agreement": "The slab's 5 methods with dispersion disagree on the sign, and span 0.46 eV."}, {"quantity": "reaction energy with its last product in the gas, from the layer and the gas apart", "eV": {"r²SCAN+rVV10": 0.37, "HSE06-D3(BJ)": 0.15, "optB88-vdW": 0.21, "rev-vdW-DF2": 0.4, "ωB97M-V": 0.1}, "agreement": "The slab's 5 methods with dispersion agree on the sign, and span 0.30 eV, or 81% of r²SCAN+rVV10's value."}], "states": [{"state": "the reaction's top", "energy_eV": 0.5, "lengths_Å": {"H108–I124": 1.82, "Ti122–O107": 1.9, "O107–H108": 1.3, "Ti122–I124": 3.4}, "height_of_its_Ti_above_the_undisturbed_layer's_highest_heavy_atom_Å": -0.9, "bonded_neighbours_Å": {"O107": "Si72 1.68, Ti122 1.90", "H108": "I124 1.82", "Ti122": "O107 1.90, I123 2.54, I126 2.55, I125 2.57", "I124": "H108 1.82"}, "bader_charges_e": {"O107": -1.41, "H108": 0.35, "Ti122": 1.82, "I124": -0.36}, "gap_eV": {"r²SCAN+rVV10": 1.7, "HSE06-D3(BJ)": 2.47}, "dipole_e_Å": -0.07}, {"state": "the products on the surface", "energy_eV": 0.01, "lengths_Å": {"H108–I124": 1.62, "Ti122–O107": 1.77, "O107–H108": 4.83, "Ti122–I124": 4.19}, "height_of_its_Ti_above_the_undisturbed_layer's_highest_heavy_atom_Å": -0.9, "bonded_neighbours_Å": {"O107": "Si72 1.65, Ti122 1.77", "H108": "I124 1.62", "Ti122": "O107 1.77, I126 2.56, I125 2.56, I123 2.56", "I124": "H108 1.62"}, "bader_charges_e": {"O107": -1.36, "H108": -0.04, "Ti122": 1.86, "I124": 0.08}, "gap_eV": {"r²SCAN+rVV10": 2.55, "HSE06-D3(BJ)": 3.35}, "dipole_e_Å": -0.19}, {"state": "the surface without what leaves", "energy_eV": 0.37, "lengths_Å": {"Ti122–O107": 1.77}, "height_of_its_Ti_above_the_undisturbed_layer's_highest_heavy_atom_Å": -0.9, "bonded_neighbours_Å": {"O107": "Si72 1.65, Ti122 1.77", "Ti122": "O107 1.77, I123 2.55, I126 2.56, I125 2.56"}, "bader_charges_e": {"O107": -1.37, "Ti122": 1.86}, "gap_eV": {"r²SCAN+rVV10": 2.64, "HSE06-D3(BJ)": 3.38}, "dipole_e_Å": -0.17}], "positions_Å": {"the reaction's top": "Si72 8.66 6.69 14.64; O107 7.40 6.46 15.72; H108 6.32 5.92 15.23; Ti122 6.62 6.86 17.41; I123 4.73 8.55 17.62; I124 4.60 5.34 15.13; I125 8.64 8.05 18.45; I126 6.14 5.03 19.12"}}, {"sort": "an attack across the Si–O bond that anchors the inhibitor", "equation": "O–[C₃H₉Si]* + TiI₄ → O–TiI₃* + [C₃H₉Si]I", "outcome": "DFT converged a saddle, which in the learned potential leads from the whole precursor to the products. On the way in between the inhibitors, the potential found no hump that lay above both its own top of the reaction and a level 1.1 eV under the gas.", "values": [{"quantity": "energy of the saddle, from the layer and the gas apart", "eV": {"r²SCAN+rVV10": 1.61, "HSE06-D3(BJ)": 1.28, "optB88-vdW": 1.42, "rev-vdW-DF2": 1.67, "ωB97M-V": 1.34}, "agreement": "The slab's 5 methods with dispersion agree on the sign, and span 0.39 eV, or 24% of r²SCAN+rVV10's value."}, {"quantity": "barrier, from the bound precursor to the saddle", "eV": {"r²SCAN+rVV10": 2.21, "HSE06-D3(BJ)": 2.23, "optB88-vdW": 2.25, "rev-vdW-DF2": 2.22, "ωB97M-V": 2.06}, "agreement": "The slab's 5 methods with dispersion span 0.19 eV, or 9% of r²SCAN+rVV10's value."}, {"quantity": "reaction energy with all the products on the surface, from the layer and the gas apart", "eV": {"r²SCAN+rVV10": -0.46, "HSE06-D3(BJ)": -0.89, "optB88-vdW": -0.68, "rev-vdW-DF2": -0.44, "ωB97M-V": -0.68}, "agreement": "The slab's 5 methods with dispersion agree on the sign, and span 0.45 eV, or 98% of r²SCAN+rVV10's value."}, {"quantity": "reaction energy with its last product in the gas, from the layer and the gas apart", "eV": {"r²SCAN+rVV10": -0.03, "HSE06-D3(BJ)": -0.26, "optB88-vdW": -0.03, "rev-vdW-DF2": -0.01, "ωB97M-V": -0.17}, "agreement": "The slab's 5 methods with dispersion agree on the sign, and span 0.25 eV."}], "states": [{"state": "the reaction's top", "energy_eV": 1.61, "lengths_Å": {"Si109–I123": 3.02, "Ti122–O106": 2.02, "Si109–O106": 2.21, "Ti122–I123": 2.76}, "height_of_its_Ti_above_the_undisturbed_layer's_highest_heavy_atom_Å": -0.5, "bonded_neighbours_Å": {"O106": "Si71 1.65, Si109 2.21, Ti122 2.02", "Si109": "C114 1.85, C110 1.86, C118 1.87, O106 2.21, I123 3.02", "Ti122": "O106 2.02, I125 2.58, I126 2.59, I124 2.62, I123 2.76", "I123": "Ti122 2.76, Si109 3.02"}, "bader_charges_e": {"O106": -1.55, "Si109": 2.77, "Ti122": 1.8, "I123": -0.46}, "gap_eV": {"r²SCAN+rVV10": 1.69, "HSE06-D3(BJ)": 2.46}, "dipole_e_Å": -0.55}, {"state": "the products on the surface", "energy_eV": -0.46, "lengths_Å": {"Si109–I123": 2.49, "Ti122–O106": 1.77, "Si109–O106": 7.89, "Ti122–I123": 6.44}, "height_of_its_Ti_above_the_undisturbed_layer's_highest_heavy_atom_Å": -1.2, "bonded_neighbours_Å": {"O106": "Si71 1.63, Ti122 1.77", "Si109": "C118 1.86, C114 1.86, C110 1.86, I123 2.49", "Ti122": "O106 1.77, I125 2.55, I126 2.56, I124 2.57", "I123": "Si109 2.49"}, "bader_charges_e": {"O106": -1.39, "Si109": 2.79, "Ti122": 1.86, "I123": -0.65}, "gap_eV": {"r²SCAN+rVV10": 2.35, "HSE06-D3(BJ)": 3.15}, "dipole_e_Å": -0.48}, {"state": "the surface without what leaves", "energy_eV": -0.03, "lengths_Å": {"Ti122–O106": 1.76}, "height_of_its_Ti_above_the_undisturbed_layer's_highest_heavy_atom_Å": -1.2, "bonded_neighbours_Å": {"O106": "Si71 1.63, Ti122 1.76", "Ti122": "O106 1.76, I125 2.55, I124 2.56, I126 2.56"}, "bader_charges_e": {"O106": -1.38, "Ti122": 1.86}, "gap_eV": {"r²SCAN+rVV10": 2.73, "HSE06-D3(BJ)": 3.47}, "dipole_e_Å": -0.32}]}], "rates": {"celsius": [250, 400, 550], "gas_pressure_Pa": 10, "log10_collisions_with_a_site_per_second": [4.0, 3.9, 3.9], "the_whole_molecule": {"vibrations": "estimated", "entropy_of_adsorption_J_per_mol_K_at_400_C_and_1_bar": -185, "desorption": {"log10_rate_constant_per_second": {"r²SCAN+rVV10": [12.9, "at once", "at once"], "rev-vdW-DF2": ["at once", "at once", "at once"], "optB88-vdW": [10.8, 12.3, 13.2], "HSE06-D3(BJ)": [9.5, 11.3, 12.4], "ωB97M-V": [11.8, 13.1, "at once"]}}, "log10_share_of_sites_taken_if_it_did_not_react": {"r²SCAN+rVV10": [-9.0, -10.0, -10.7], "rev-vdW-DF2": [-9.4, -10.4, -10.9], "optB88-vdW": [-6.8, -8.3, -9.3], "HSE06-D3(BJ)": [-5.5, -7.3, -8.5], "ωB97M-V": [-7.8, -9.1, -9.9], "spread": [3.9, 3.1, 2.4]}}, "reactions": [{"equation": "O–H* + TiI₄ → O–TiI₃* + HI", "vibrations": "calculated and from the clean face and estimated", "over_its_transition_state_from_the_bound_molecule": {"log10_prefactor_per_second_at_400_C": 13.3, "arrhenius_activation_energy_eV_at_400_C": {"r²SCAN+rVV10": 0.95, "rev-vdW-DF2": 0.96, "optB88-vdW": 0.93, "HSE06-D3(BJ)": 1.0, "ωB97M-V": 1.01}, "log10_rate_constant_per_second": {"r²SCAN+rVV10": [4.2, 6.2, 7.5], "rev-vdW-DF2": [4.1, 6.1, 7.4], "optB88-vdW": [4.3, 6.3, 7.6], "HSE06-D3(BJ)": [3.7, 5.8, 7.2], "ωB97M-V": [3.6, 5.7, 7.1], "spread": [0.7, 0.6, 0.5]}}, "log10_reverse_rate_constant_per_second": {"r²SCAN+rVV10": [8.1, 9.0, 9.6], "rev-vdW-DF2": [8.2, 9.1, 9.7], "optB88-vdW": [7.6, 8.7, 9.4], "HSE06-D3(BJ)": [7.2, 8.4, 9.1], "ωB97M-V": [5.2, 6.8, 7.8], "spread": [3.0, 2.3, 1.9]}, "desorption_of_its_by_product": {"log10_prefactor_per_second_at_400_C": 14.1, "arrhenius_activation_energy_eV_at_400_C": {"r²SCAN+rVV10": 0.25, "rev-vdW-DF2": 0.22, "optB88-vdW": 0.37, "HSE06-D3(BJ)": 0.43, "ωB97M-V": 0.33}, "log10_rate_constant_per_second": {"r²SCAN+rVV10": [11.7, 12.2, 12.6], "rev-vdW-DF2": [12.0, 12.5, 12.8], "optB88-vdW": [10.5, 11.3, 11.8], "HSE06-D3(BJ)": [10.0, 10.9, 11.5], "ωB97M-V": [10.9, 11.7, 12.1], "spread": [2.0, 1.6, 1.3]}}, "log10_chance_that_a_colliding_molecule_reacts_before_it_leaves": {"r²SCAN+rVV10": [-8.8, -7.8, -7.1], "rev-vdW-DF2": [-9.3, -8.2, -7.4], "optB88-vdW": [-6.5, -6.0, -5.6], "HSE06-D3(BJ)": [-5.8, -5.5, -5.2], "ωB97M-V": [-8.3, -7.4, -6.7], "spread": [3.5, 2.7, 2.2]}, "log10_rate_per_site_per_second_if_it_were_the_only_reaction": {"r²SCAN+rVV10": [-4.8, -3.8, -3.2], "rev-vdW-DF2": [-5.3, -4.2, -3.5], "optB88-vdW": [-2.5, -2.0, -1.7], "HSE06-D3(BJ)": [-1.8, -1.5, -1.3], "ωB97M-V": [-4.3, -3.4, -2.8], "spread": [3.5, 2.7, 2.2]}}, {"equation": "O–[C₃H₉Si]* + TiI₄ → O–TiI₃* + [C₃H₉Si]I, where the inhibitor's group is in square brackets", "vibrations": "estimated", "over_its_transition_state_from_the_bound_molecule": {"log10_prefactor_per_second_at_400_C": 13.3, "log10_rate_constant_per_second": {"r²SCAN+rVV10": [-7.0, -2.5, 0.4], "rev-vdW-DF2": [-7.1, -2.6, 0.3], "optB88-vdW": [-7.4, -2.8, 0.2], "HSE06-D3(BJ)": [-7.2, -2.7, 0.2], "ωB97M-V": [-5.5, -1.4, 1.3], "spread": [1.9, 1.4, 1.1]}}, "log10_rate_per_site_per_second_if_it_were_the_only_reaction": {"r²SCAN+rVV10": [-16.0, -12.5, -10.3], "rev-vdW-DF2": [-16.5, -12.9, -10.6], "optB88-vdW": [-14.1, -11.1, -9.1], "HSE06-D3(BJ)": [-12.7, -10.0, -8.2], "ωB97M-V": [-13.4, -10.5, -8.6], "spread": [3.8, 2.9, 2.4]}}]}}, "run_times": ["annealing of the layer with the learned potential PET-MAD and D3(BJ) (121 atoms): 353 s on 16 vCPUs (AMD EPYC).", "search for the precursor's poses on the layer with the learned potential PET-MAD and D3(BJ) (126 atoms): 712 s on 16 vCPUs (AMD EPYC).", "search for the precursor's reaction in the layer with the learned potential PET-MAD and D3(BJ), 2 runs (126 atoms): 2,014 to 2,220 s each on 16 vCPUs (AMD EPYC, Intel Xeon).", "r²SCAN+rVV10 relaxation of a molecule in the DFT code, with the learned potential PET-MAD choosing the steps, 3 runs (2 to 14 atoms): 14 to 28 s each on 8 vCPUs (AMD EPYC).", "r²SCAN+rVV10 single point of a molecule in the DFT code, with a search for lower electronic states, 3 runs (2 to 14 atoms): 30 to 35 s each on 8 vCPUs (AMD EPYC).", "r²SCAN+rVV10 relaxation, with the learned potential PET-MAD choosing the steps, 9 runs (112 to 126 atoms): 27 to 182 s each on 16 vCPUs (AMD EPYC, Intel Xeon).", "anneals by molecular dynamics, and relaxations with a learned potential, and not DFT, 3 runs (126 atoms): 83 to 111 s each on one shared H100.", "r²SCAN+rVV10 single point, with a search for lower electronic states, 8 runs (112 to 126 atoms): 80 to 703 s each on 16 vCPUs (AMD EPYC, Intel Xeon).", "r²SCAN+rVV10 search for a saddle in the DFT code, with the learned potential PET-MAD choosing the steps, 3 runs (126 atoms): 175 to 767 s each on 16 vCPUs (Intel Xeon).", "rev-vdW-DF2 single point, with a search for lower electronic states (121 atoms): 69 s on 16 vCPUs (Intel Xeon).", "optB88-vdW single point, with a search for lower electronic states (121 atoms): 55 s on 16 vCPUs (AMD EPYC).", "HSE06-D3(BJ) single point, with a search for lower electronic states (121 atoms): 25 s on one H200.", "ωB97M-V single point, with a search for lower electronic states (121 atoms): 34 s on one H200.", "rev-vdW-DF2 single point of a molecule in the DFT code, with a search for lower electronic states, 3 runs (2 to 14 atoms): 19 to 34 s each on 8 vCPUs (AMD EPYC, Intel Xeon).", "optB88-vdW single point of a molecule in the DFT code, with a search for lower electronic states, 3 runs (2 to 14 atoms): 20 to 36 s each on 8 vCPUs (AMD EPYC, Intel Xeon).", "HSE06-D3(BJ) single point of a molecule in the DFT code, with a search for lower electronic states (5 atoms): 34 s on 16 vCPUs (AMD EPYC).", "ωB97M-V single point of a molecule in the DFT code, with a search for lower electronic states (5 atoms): 47 s on 16 vCPUs (AMD EPYC).", "HSE06-D3(BJ) single point of a molecule in the DFT code, with a search for lower electronic states, 2 runs (2 to 14 atoms): 22 to 45 s each on 8 vCPUs (AMD EPYC, Intel Xeon).", "ωB97M-V single point of a molecule in the DFT code, with a search for lower electronic states, 2 runs (2 to 14 atoms): 65 to 132 s each on 8 vCPUs (AMD EPYC, Intel Xeon).", "rev-vdW-DF2 single points on 7 structures in the DFT code, with a search for lower electronic states (126 atoms): 1,492 s on 16 vCPUs (Intel Xeon).", "optB88-vdW single points on 7 structures in the DFT code, with a search for lower electronic states (126 atoms): 1,513 s on 16 vCPUs (Intel Xeon).", "HSE06-D3(BJ) single points on 7 structures in the DFT code, with a search for lower electronic states (126 atoms): 2,758 s on 16 vCPUs (Intel Xeon).", "ωB97M-V single points on 7 structures in the DFT code, with a search for lower electronic states (126 atoms): 7,594 s on 16 vCPUs (Intel Xeon).", "r²SCAN+rVV10 force constants by finite differences in the DFT code, 2 runs (121 to 126 atoms): 146 to 702 s each on 16 vCPUs (AMD EPYC, Intel Xeon).", "r²SCAN+rVV10 force constants by finite differences in the DFT code (5 atoms): 92 s on 8 vCPUs (AMD EPYC)."]}